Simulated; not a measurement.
{"formula": "Y3As2P", "space_group": "P-3m1", "property": "band gap", "method": {"name": "HSE06, without phonons or spin–orbit coupling", "program": "dft", "known_error": "In our tests HSE06 closed several narrow gaps, of up to 0.3 eV, and an optical one of 0.75 eV. A zero can also be false where the real crystal has a lower symmetry."}, "structure": {"cell": {"a": 4.084, "c": 10.012}, "sites": [["Y", "1a", 0, 0, 0], ["Y", "2d", "1/3", "2/3", 0.3384], ["As", "2d", "1/3", "2/3", 0.8311], ["P", "1b", 0, 0, 0.5]], "relaxed_in": "r²SCAN", "starting_structure": "a calculated one from the Open Quantum Materials Database"}, "values": {"band_gap_eV": 0.0}, "ground_state": {"method": "r²SCAN", "program": "dft", "energy_above_hull_meV_per_atom": 3, "band_gap_eV": 0.0, "magnetic_order": "none"}, "notes_on_the_results": {"notes": ["The valence and conduction bands overlap, by at least 0.48 eV."]}, "run_times": {"this_property": ["HSE06 single point (6 atoms, 144 k-points): 32 s on 16 vCPUs (AMD EPYC)."]}}